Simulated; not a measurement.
{"formula": "VSiO3", "space_group": "C2/c", "property": "magnetocrystalline anisotropy and orbital moments", "method": {"name": "r²SCAN with spin–orbit coupling, in the projected form, by second variation, without the spins' canting", "program": "dft", "known_error": "On insulators with first-row d³ or high-spin d⁵ ions in our tests, it missed the measured anisotropy by up to 0.35 meV per magnetic atom. On eight of those in the DFT code, second variation missed by up to 0.13 meV, which was half of that crystal's measured value, and gave the wrong sign for one with a tiny anisotropy. r²SCAN has no unique form for spins that can tilt. On 60 random magnets with small cells, in the DFT code but with older PAW data and coarser k-meshes, the spin–orbit part in its multicollinear form, which we trust less, differed from the projected form's by a median of 21%, and had the other sign for 6."}, "notes": ["These values belong to the calculated collinear order, which may well not be the real one, and another order would have others.", "In the calculated order, spins are opposed in all of the V1–V2 pairs at 2.97 Å and in all of the V1–V1 pairs at 3.00 Å. An element's sites are numbered as they come in the structure. The real crystal's pattern can be another.", "The anisotropy is for 0 K, and includes the dipolar energy. We haven't tested the orbital moments against measurements.", "The remaining notes are on the crystal's structure and ground state.", "In our tests on oxides, the gap in r²SCAN with a U missed measured ones by 0.5 eV on average, and was about as often too wide as too narrow.", "r²SCAN+U can choose the wrong magnetic order, or give one to a crystal that really has none."], "caution": "Some of these results are doubtful; see the notes after them.", "values": {"anisotropy_constant_MJ_per_m3": 0.032, "anisotropy_energy_meV_per_magnetic_atom": 0.011, "easy_axis": "[4 0 −1]", "hard_axis": "[0.16 0 1]", "direction_is_clear_of_the_known_error": false, "orbital_moments_μB": {"spins along [4 0 −1]": {"V1": -0.023, "V2": -0.025}, "spins along b": {"V1": -0.022, "V2": -0.026}}}, "structure": {"cell": {"a": 9.578, "b": 8.985, "c": 4.973, "beta": 100.28}, "sites": [["V", "4e", 0, 0.0936, 0.25], ["V", "4e", 0, 0.7263, 0.25], ["Si", "8f", 0.2007, 0.4103, 0.2916], ["O", "8f", 0.1248, 0.2679, 0.1453], ["O", "8f", 0.1272, 0.0928, 0.6483], ["O", "8f", 0.1475, 0.4434, 0.5891]], "relaxed_in": "r²SCAN+U (U = 1 eV on V)", "starting_structure": "a calculated one from the Materials Project"}, "ground_state": {"method": "r²SCAN+U", "program": "dft", "energy_above_hull_meV_per_atom": 19, "magnetic_order": "antiferromagnetic"}, "notes_on_the_results": {"notes": ["Spin–orbit coupling is added to the collinear state by second variation. In r²SCAN the spin moments within atomic spheres are V1 ±2.14, V2 ±2.22 μB. This calculation leaves out the U, so its moments and gap differ from the ground state's. Without spin–orbit coupling, and on a rough k-mesh, the gap is about 2.1 eV.", "The easiest direction comes out as [4 0 −1]. Spins along b cost 0.0106 meV per magnetic atom more, and along [0.16 0 1], the hardest, 0.0186. The barrier between the first two is K = 0.0324 MJ/m³, to within about 0.0002 from the k-points and their smearing. K is less than semilocal functionals usually miss by in an insulator, so which direction is easier isn't settled.", "In meV per magnetic atom, the energy along b less that along [4 0 −1] is made of +0.0063 from spin–orbit coupling in second variation and +0.0044 from the dipolar fields between the atoms (without a sample's shape). Half the change in each element's spin–orbit energy is V +0.0065, Si −0.0002, O +0.0000. That splits what two elements cause together equally between them, and would add up to the first part if second order were exact.", "Orbital moments are means over a site's atoms, projected on orthogonalised (Löwdin) atomic orbitals, in second variation, and positive where parallel to the atom's spin.", "The dipolar part is summed over the spin density of the run without spin–orbit coupling. It leaves out each atom's field on itself, taking an atom to be all the points that lie nearest to it. With touching spheres as the atoms, it would be +0.0067 meV per magnetic atom, in place of +0.0044.", "In its projected form, r²SCAN sees the spin density only along the direction that is being tested, so a tilt of the spins away from that direction has no exchange field. Symmetry lets the spins cant when they lie along some of these directions. The projected form leaves out the energy of that canting, which can exceed the whole anisotropy, and reverse its sign. Second variation in the multicollinear form, which includes canting but can also give an ion a false anisotropy, above all one of spin ½, would make the whole energy along b less that along [4 0 −1] +0.0122 meV per magnetic atom, in place of +0.0106.", "The finest k-mesh has 432 points, with a smearing of 0.05 eV. The directions are compared by their free energies at that smearing. The PAW data and the cutoff, of 594 eV, are the defaults of the DFT code."]}, "run_times": {"this_property": ["r²SCAN single point (20 atoms, 54 k-points, spin-polarised): 36 s on 4 vCPUs (Intel Xeon).", "NumPy and SciPy, dipolar sum over the spin density: 18 s on 4 vCPUs (Intel Xeon).", "r²SCAN single point with force-theorem magnetic anisotropy, continued from the converged state, 2 runs (20 atoms, 54 k-points, 432-point k-mesh for the non-self-consistent bands, spin-polarised): 5.6 to 6.7 min each on 4 vCPUs (Intel Xeon).", "Together these used 53 vCPU-minutes."]}}